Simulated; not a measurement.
{"formula": "Cs2CuCl7", "space_group": "I4/mmm", "property": "electric field gradients and quadrupole couplings", "method": {"name": "r²SCAN+rVV10", "program": "dft", "known_error": "In our tests on 74 crystals, 83 quadrupole couplings of various elements lay typically 10% from the measured ones, and within 25% four times in five, though small ones can be far off."}, "notes": ["The gradients are for atoms at rest. Vzz is the tensor's principal value of largest size. A coupling is the size of eQVzz/h, for the isotope's tabulated quadrupole moment Q (Stone, IAEA, INDC(NDS)-0833, 2021). A site's number counts its element's sites in the structure's order.", "The remaining notes are on the crystal's structure and ground state.", "DFT overbinds the Cl₃⁻ ion. In our test of the free ion, Cl⁻ and Cl₂ bind by 1.07 eV in CCSD(T), but by 1.50 in r²SCAN and 1.29 in HSE06. So a crystal that holds it can seem more stable than it is, by about that difference for each ion. In our tests on three salts of Br₃⁻ and I₃⁻, which are measured from the solid halogens, r²SCAN and HSE06 differed by under 0.1 eV, against 0.6 to 0.7 for those of F₃⁻.", "r²SCAN+rVV10 puts Cu's and Ag's filled d levels too high, so such a compound's gap is typically 1 to 2 eV too narrow, and can close."], "values": {"sites": {"Cs": {"Vzz_1e21_V_per_m2": 0.04, "asymmetry": 0.0, "isotope": "133Cs", "quadrupole_coupling_size_MHz": 0.0034, "highest_NQR_line_MHz": 0.0007}, "Cu": {"Vzz_1e21_V_per_m2": -11.8, "asymmetry": 0.0, "Vzz_axis": "along c", "isotope": "63Cu", "quadrupole_coupling_size_MHz": 62.9, "highest_NQR_line_MHz": 31.5}, "Cl1": {"Vzz_1e21_V_per_m2": 53.2, "asymmetry": 0.0, "isotope": "35Cl", "quadrupole_coupling_size_MHz": 105, "highest_NQR_line_MHz": 52.6}, "Cl2": {"Vzz_1e21_V_per_m2": 27.5, "asymmetry": 0.0, "isotope": "35Cl", "quadrupole_coupling_size_MHz": 54.3, "highest_NQR_line_MHz": 27.1}, "Cl3": {"Vzz_1e21_V_per_m2": 24.7, "asymmetry": 0.16, "isotope": "35Cl", "quadrupole_coupling_size_MHz": 48.9, "highest_NQR_line_MHz": 24.5}}}, "structure": {"cell": {"a": 7.421, "c": 10.328}, "sites": [["Cs", "4d", 0, 0.5, 0.25], ["Cu", "2a", 0, 0, 0], ["Cl", "2b", 0, 0, 0.5], ["Cl", "4e", 0, 0, 0.2786], ["Cl", "8h", 0.2076, 0.2076, 0]], "relaxed_in": "r²SCAN+rVV10", "starting_structure": "a guess, made by putting other elements into another crystal's structure, and relaxing or resizing it with learned potentials"}, "ground_state": {"method": "r²SCAN+rVV10", "program": "dft", "energy_above_hull_meV_per_atom": 0, "magnetic_order": "none"}, "notes_on_the_results": {"notes": ["By Löwdin's projections, Cu's d orbitals hold 9.37 electrons, and dxy + dx²−y² − (dxz + dyz)/2 − dz² is −0.52, with z along the axis of Vzz. These counts move charge from anions to cations, so they compare only between sites with like neighbours, and to about 0.03 electron. A positive imbalance makes Vzz more positive, but uneven p orbitals, which aren't counted, often outweigh it."]}, "run_times": {"this_property": ["r²SCAN+rVV10 single point with electric field gradients (10 atoms, 5×5×5 k-mesh): 12 s on 4 vCPUs (AMD EPYC).", "r²SCAN+rVV10 single point (10 atoms, 5×5×5 k-mesh): 12 s on 4 vCPUs (AMD EPYC).", "Together these used 96 vCPU-seconds."]}}